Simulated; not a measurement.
{"formula": "Mg2PN3", "space_group": "Cmc2_1", "property": "thermal expansion", "method": {"name": "the quasi-harmonic approximation to first order (Grüneisen's relation), by finite displacements in r²SCAN", "program": "The DFT code for the forces and stresses, with our own scripts for the phonons and their sums", "known_error": "In our test of r²SCAN on 31 insulators without moments, mostly simple and all bonded in three dimensions, the mean coefficient near 300 K was typically 9% from the measured one, and nine in ten were within 20%, while the seven whose axes were compared, all uniaxial, were typically 1 × 10⁻⁶/K off along an axis and 4 at worst, which a crystal that expands more may exceed."}, "notes": ["The phonons are frozen waves at 6 special wavevectors, in supercells of up to 48 atoms, with the crystal pulled and pushed by up to 0.8%.", "The modes and the stiffness are kept as at 0 K, so above 300 K a real crystal's coefficient usually rises further than these do.", "The full quasi-harmonic approximation, which lets the crystal soften as it swells and here, as a simplification, takes each frequency as a straight line in the strain, tends to overshoot in insulators.", "The listed modes are at the volume of 0 K, and their Grüneisen parameters are for pressure from all sides. A single mode's is less sure than a group's, above all at a low frequency.", "Left out are defects, melting and other changes of phase, and any anharmonicity beyond the modes' shift with strain.", "A mean coefficient is over the directions, and at one temperature unless a range is named. The bulk moduli are Reuss's bound. Those at 0 and 300 K are the static lattice's at those temperatures' volumes, so they have only the softening that comes from swelling. The modes are grouped by frequency, and their Grüneisen parameters are weighted by heat capacity. Those, the thermal pressures and any compliances are at the volume of 0 K with zero-point motion, and the mean coefficient is the thermal pressure over three times the modulus there.", "Wavevectors q are in the reciprocal axes of the conventional cell.", "The remaining notes are on the crystal's structure and ground state.", "The gap in r²SCAN is typically 20 to 30% too narrow, by our tests."], "values": {"mean_linear_expansion_at_300_K_1e-6_per_K": 5.0, "expansion_by_axis_at_300_K_1e-6_per_K": {"a": 4.6, "b": 5.7, "c": 4.7}, "thermal_pressure_by_axis_at_300_K_MPa_per_K": {"a": 2.5, "b": 2.6, "c": 2.1}, "compliances_at_0_K_per_TPa": {"S11": 4.02, "S22": 4.67, "S33": 6.69, "S12": -0.92, "S13": -1.41, "S23": -2.13}, "mean_linear_expansion_by_temperature_1e-6_per_K": {"100 K": 1.0, "200 K": 3.4, "300 K": 5.0, "400 K": 6.0, "500 K": 6.6, "700 K": 7.2, "1000 K": 7.6, "1300 K": 7.8}, "mean_linear_expansion_from_300_to_1000_K_1e-6_per_K": 6.9, "fully_quasi_harmonic_expansion_at_300_K_1e-6_per_K": 5.1, "mean_gruneisen_parameter_at_300_K": 0.96, "mean_frequency_by_third_of_the_modes_cm-1": {"lowest": 242, "middle": 452, "highest": 820}, "gruneisen_parameter_by_third_of_the_modes": {"lowest": 0.7, "middle": 1.3, "highest": 0.9}, "part_of_mean_expansion_by_third_of_the_modes_1e-6_per_K": {"lowest": 1.7, "middle": 2.4, "highest": 0.9}, "thermal_pressure_at_300_K_MPa_per_K": 2.3, "zero_point_swelling_percent_of_volume": 0.9, "volume_at_300_K_Å3_per_atom": 10.9, "density_at_300_K_g_per_cm3": 3.09, "static_bulk_modulus_GPa": 159, "bulk_modulus_at_0_K_GPa": 155, "bulk_modulus_at_300_K_GPa": 154, "heat_capacity_at_constant_pressure_at_300_K_J_per_K_mol_atoms": 15.9, "specific_heat_at_300_K_J_per_g_K": 0.786, "calculated_wavevectors": [{"at": "q = (1/4, 1/4, 0)", "percent_of_zone": 12.5, "modes_as_cm-1_and_gruneisen_parameter": [[91, -0.3], [108, 0.5], [154, 1.0], [216, 0.34], [243, 0.73], [262, 0.82], [264, 0.71], [276, 0.75], [295, 1.05], [300, 1.09], [331, 1.09], [339, 0.94], [350, 1.07], [382, 1.32], [400, 1.25], [403, 1.39], [409, 1.4], [435, 1.61], [450, 1.32], [458, 1.17], [478, 1.47], [517, 0.79], [539, 1.08], [550, 1.01], [612, 1.08], [634, 0.93], [642, 0.45], [659, 1.09], [664, 0.83], [792, 1.2], [897, 1.32], [930, 0.93], [967, 0.98], [989, 0.94], [1000, 0.82], [1057, 0.9]]}, {"at": "q = (3/4, 1/4, 0)", "percent_of_zone": 12.5, "modes_as_cm-1_and_gruneisen_parameter": [[114, -1.8], [167, 0.6], [179, -0.24], [190, 0.07], [224, 0.7], [242, 0.69], [273, 0.79], [295, 0.86], [312, 1.36], [312, 0.72], [328, 1.23], [341, 1.25], [357, 1.23], [366, 1.03], [384, 1.2], [393, 1.42], [403, 1.33], [428, 1.38], [445, 1.6], [452, 1.17], [469, 1.86], [522, 0.77], [541, 1.06], [554, 0.98], [596, 0.97], [636, 0.85], [645, 0.6], [666, 1.05], [668, 0.93], [788, 1.19], [896, 1.32], [924, 0.95], [958, 0.89], [977, 1.1], [1014, 0.81], [1077, 0.81]]}, {"at": "q = (1/4, 1/4, 1/4)", "percent_of_zone": 25.0, "modes_as_cm-1_and_gruneisen_parameter": [[111, 1.0], [139, 0.3], [158, 0.6], [213, 0.98], [229, 1.01], [244, 0.59], [256, 0.82], [279, 0.75], [287, 1.03], [299, 0.86], [310, 0.93], [345, 0.99], [362, 1.17], [381, 1.27], [403, 1.48], [408, 1.5], [418, 1.49], [441, 1.48], [456, 1.52], [470, 1.14], [491, 1.2], [520, 1.19], [531, 0.85], [588, 0.86], [603, 0.84], [609, 0.87], [627, 0.98], [652, 0.84], [720, 0.95], [793, 1.03], [901, 1.21], [937, 1.01], [970, 0.99], [983, 0.93], [993, 0.86], [1028, 0.89]]}, {"at": "q = (3/4, 1/4, 1/4)", "percent_of_zone": 25.0, "modes_as_cm-1_and_gruneisen_parameter": [[119, 0.0], [149, -0.2], [187, 0.43], [204, 0.47], [227, 0.45], [234, 0.44], [260, 1.09], [283, 0.84], [287, 0.88], [312, 1.03], [327, 0.93], [337, 1.34], [352, 1.06], [379, 1.42], [399, 1.22], [405, 1.52], [424, 1.23], [429, 1.31], [448, 1.52], [458, 1.48], [476, 1.5], [514, 1.14], [527, 0.88], [594, 0.86], [598, 0.99], [607, 0.69], [637, 0.93], [661, 0.92], [711, 1.0], [792, 1.03], [902, 1.26], [925, 1.03], [966, 0.92], [979, 1.0], [1010, 0.85], [1052, 0.82]]}, {"at": "q = (1/4, 1/4, 1/2)", "percent_of_zone": 12.5, "modes_as_cm-1_and_gruneisen_parameter": [[130, 0.7], [130, 0.7], [180, 1.2], [180, 1.2], [216, 0.63], [216, 0.63], [261, 0.86], [261, 0.86], [312, 0.79], [312, 0.79], [336, 1.08], [336, 1.08], [359, 1.16], [359, 1.16], [406, 1.43], [406, 1.43], [433, 1.58], [433, 1.58], [472, 1.4], [472, 1.4], [513, 1.16], [513, 1.16], [554, 0.78], [554, 0.78], [613, 1.01], [613, 1.01], [630, 0.85], [630, 0.85], [772, 0.92], [772, 0.92], [927, 1.13], [927, 1.13], [977, 0.91], [977, 0.91], [996, 0.91], [996, 0.91]]}, {"at": "q = (3/4, 1/4, 1/2)", "percent_of_zone": 12.5, "modes_as_cm-1_and_gruneisen_parameter": [[151, 0.8], [151, 0.8], [177, 1.1], [177, 1.1], [228, 0.35], [228, 0.35], [274, 0.7], [274, 0.7], [292, 0.73], [292, 0.73], [317, 0.91], [317, 0.91], [376, 1.43], [376, 1.43], [415, 1.44], [415, 1.44], [434, 1.29], [434, 1.29], [458, 1.62], [458, 1.62], [497, 1.19], [497, 1.19], [549, 0.83], [549, 0.83], [617, 0.95], [617, 0.95], [638, 0.89], [638, 0.89], [768, 0.95], [768, 0.95], [918, 1.16], [918, 1.16], [990, 0.91], [990, 0.91], [1005, 0.86], [1005, 0.86]]}]}, "measured": ["Measured: volume 10.87 Å³/atom (diffraction)."], "structure": {"cell": {"a": 9.723, "b": 5.653, "c": 4.708}, "sites": [["Mg", "8b", 0.1633, 0.1662, 0], ["P", "4a", 0, 0.338, 0.478], ["N", "4a", 0, 0.3901, 0.1236], ["N", "8b", 0.1405, 0.1968, 0.5498]], "relaxed_in": "r²SCAN", "starting_structure": "a calculated one from the Materials Project"}, "ground_state": {"method": "r²SCAN", "program": "dft", "energy_above_hull_meV_per_atom": 0, "magnetic_order": "none"}, "notes_on_the_results": {"notes": ["As a check, a set that samples the zone more coarsely (3 special wavevectors, in supercells of up to 48 atoms) gives a mean coefficient of 5.0 × 10⁻⁶/K and a mean Grüneisen parameter of 0.96. Along an axis the two sets' coefficients differ by up to 0.3 × 10⁻⁶/K. Both sets were chosen by the learned potentials PET-OMAD and PET-MAD, which give 6.2 and 5.5 × 10⁻⁶/K for the mean coefficient, on structures that the potentials relaxed and DFT didn't.", "In the coarser set of wavevectors, the Grüneisen parameters of the groups of modes differ by up to 0.01, and their mean frequencies by up to 1%.", "Modes with a negative Grüneisen parameter cancel 2% of what the rest adds to the mean coefficient. In the coarser set that share is 2%.", "In DFT the crystal has no imaginary mode at the wavevectors that were calculated for these numbers, near the volume that zero-point motion gives it. It is stable throughout the zone in the learned potentials PET-OMAD, PET-MAD and PET-OMat, on structures that the potentials relaxed and DFT didn't.", "A separate calculation of its harmonic spectrum, by frozen waves, found no imaginary mode at its own wavevectors."]}, "run_times": {"this_property": ["The learned potential PET-OMAD, relaxation, and quasi-harmonic phonons in supercells (12-atom unit cell): 2.4 min on 4 vCPUs (AMD EPYC).", "The learned potential PET-MAD, relaxation, and quasi-harmonic phonons in supercells (12-atom unit cell): 3.2 min on 4 vCPUs (AMD EPYC).", "The learned potential PET-OMat, relaxation, and quasi-harmonic phonons in supercells (12-atom unit cell): 2.4 min on 4 vCPUs (AMD EPYC).", "r²SCAN single point, 34 runs (12 atoms, 192 k-points): 12 to 20 s each on 4 vCPUs (AMD EPYC), summing to 8.1 min.", "r²SCAN single point, 1092 runs (48 atoms): from 11 s (18 k-points) to 29 s (24 k-points) on 16 vCPUs, summing to 5.3 h.", "Together these used 86 vCPU-hours."]}}